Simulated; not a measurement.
{"formula": "CsLu7S11", "space_group": "Cmce", "property": "relaxed structure and ground state", "method": {"name": "HSE06", "program": "VASP 6.6.1", "in_general": "The crystal is relaxed with density functional theory in VASP, a plane-wave PAW code, using HSE06, a hybrid functional with a quarter of exact exchange at short range, with spin. DFT starts from a learned potential's guess (PET-MAD or PET-OMat) where that lies near the starting structure, and from the starting structure too where the guess goes far. A few collinear magnetic orders are tried wherever a moment survives, and the relaxation keeps the starting symmetry unless such an order lowers it. All this is at 0 K, for perfectly ordered crystals, without zero-point energy, spin–orbit coupling, a Hubbard U or long-range dispersion forces. VASP gives the energies, forces and stresses, and our own optimiser moves the atoms and the cell, with the stress corrected for the finite cutoff."}, "structure": {"cell": {"a": 15.344, "b": 13.429, "c": 18.906}, "sites": [["Cs", "8f", 0, 0.0901, 0.0941], ["Lu", "8c", 0.25, 0.25, 0], ["Lu", "8d", 0.377, 0, 0], ["Lu", "8f", 0, 0.0968, 0.6757], ["Lu", "16g", 0.1274, 0.1742, 0.3265], ["Lu", "16g", 0.2438, 0.0796, 0.841], ["S", "8e", 0.25, 0.2637, 0.25], ["S", "8f", 0, 0.0726, 0.4087], ["S", "8f", 0, 0.2374, 0.2469], ["S", "16g", 0.1267, 0.1601, 0.5824], ["S", "16g", 0.1296, 0.1737, 0.916], ["S", "16g", 0.13, 0.0026, 0.7445], ["S", "16g", 0.2428, 0.0861, 0.4177]], "relaxed_in": "HSE06", "starting_structure": "a measured one from the Crystallography Open Database", "before_relaxation": {"space_group": "Cmce", "cell": {"a": 15.228, "b": 13.357, "c": 18.777}, "sites": [["Cs", "8f", 0, 0.0896, 0.0911], ["Lu", "8c", 0.25, 0.25, 0], ["Lu", "8d", 0.3768, 0, 0], ["Lu", "8f", 0, 0.0969, 0.6758], ["Lu", "16g", 0.1271, 0.1743, 0.3265], ["Lu", "16g", 0.2432, 0.0795, 0.8411], ["S", "8e", 0.25, 0.2638, 0.25], ["S", "8f", 0, 0.0742, 0.4089], ["S", "8f", 0, 0.2363, 0.246], ["S", "16g", 0.1264, 0.1603, 0.5821], ["S", "16g", 0.1277, 0.1727, 0.9165], ["S", "16g", 0.1295, 0.0023, 0.7449], ["S", "16g", 0.2438, 0.0862, 0.4177]]}}, "values": {"volume_Å3_per_atom": 25.63, "density_g_per_cm3": 5.83, "formation_energy_eV_per_atom": -2.207, "magnetic_order": "none"}, "measured": ["Measured at an unlisted temperature: a = 15.228 Å, b = 13.357 Å and c = 18.777 Å (Lin et al., Inorganic Chemistry, 2012; COD 4328906). The relaxed volume is 2.0% larger. In the measured cell, the relaxed fractional coordinates put every atom within 0.06 Å of its measured place."], "notes_on_the_results": {"notes": ["Relaxed CsLu₇S₁₁: space group Cmce, 76 atoms in the primitive cell, 25.63 Å³ per atom, 5.83 g/cm³", "Neighbours: Cs has 11 S at 3.50 to 4.07 Å. Lu1, Lu2, Lu4 and Lu5 have 6 S at 2.58 to 2.85 Å [LuS₆ octahedron, angles 82 to 99°]. Lu3 has 6 S at 2.60 to 2.78 Å [LuS₆ octahedron, angles 83 to 99°]. S1 has 4 Lu (2 at 2.66 and 2 at 2.72 Å). S2 has 5 Lu (2 at 2.74, 1 at 2.78 and 2 at 2.85 Å). S3 has 3 Lu (1 at 2.60 and 2 at 2.61 Å) and 1 Cs at 3.50 Å. S4 and S6 have 4 Lu at 2.66 to 2.76 Å and 1 Cs at 3.85 to 3.88 Å. S5 has 3 Lu (1 at 2.58, 1 at 2.64 and 1 at 2.65 Å) and 2 Cs at 4.07 Å. S7 has 4 Lu at 2.66 to 2.74 Å and 1 Cs at 3.95 Å. The shortest Lu–Lu distance is 3.45 Å.", "Formation energy: −2.207 eV per atom, from bcc Cs (space group Im-3m), hcp Lu (space group P6_3/mmc, ferromagnetic in the lowest state that our search found in HSE06, unlike the real metal; the moments lower it by about 45 meV per atom) and orthorhombic S₈ (space group Fddd).", "Magnetism: no moments.", "r²SCAN had relaxed the crystal to 25.39 Å³ per atom.", "Band gap (HSE06): no result, since the search for the band edges couldn't be completed."]}, "run_times": {"this_calculation": ["The learned potential PET-MAD, first guess at the structure, which DFT may not use (76 atoms): 10 s on 4 vCPUs (Intel Xeon).", "The learned potential PET-OMat, finite-difference Hessian to precondition DFT's relaxation, 2 runs (76 atoms): 18 to 22 s each on 4 vCPUs (AMD EPYC).", "Our DFT code, r²SCAN relaxation, 2 runs (76 atoms, 5 steps): 13 s (1 k-point) and 92 s (16 k-points) on 16 vCPUs."]}}